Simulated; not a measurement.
{"formula": "TiPdAs", "space_group": "P-62m", "property": "magnetocrystalline anisotropy and orbital moments", "method": {"name": "r²SCAN with spin–orbit coupling, in the projected form, by second variation, summed by tetrahedra, without the spins' canting", "program": "dft", "known_error": "On 20 ferromagnetic metals in our tests, given their measured structures and orders, it had the measured easy direction for 16 and the anisotropy constant within a factor of two for 10, but another order can reverse its sign. r²SCAN has no unique form for spins that can tilt. On 60 random magnets with small cells, in the DFT code but with smearing, older PAW data and coarser k-meshes, the spin–orbit part in its multicollinear form, which we trust less, differed from the projected form's by a median of 21%, and had the other sign for 6."}, "notes": ["The anisotropy is for 0 K, and includes the dipolar energy. We haven't tested the orbital moments against measurements.", "The remaining notes are on the crystal's structure and ground state.", "r²SCAN can give a metal moments that are too large, or that the real one lacks, and can choose the wrong order."], "caution": "Some of these results are doubtful; see the notes after them.", "values": {"anisotropy_constant_MJ_per_m3": -0.04, "anisotropy_energy_meV_per_magnetic_atom": -0.012, "easy_plane_at_right_angles_to": "c", "direction_is_clear_of_the_k_point_error": true, "orbital_moments_μB": {"spins along c": {"Ti": -0.001}, "spins along a": {"Ti": -0.005}}}, "structure": {"cell": {"a": 6.536, "c": 3.847}, "sites": [["Ti", "3f", 0.4109, 0, 0], ["Pd", "3g", 0.7404, 0, 0.5], ["As", "1a", 0, 0, 0], ["As", "2d", "1/3", "2/3", 0.5]], "relaxed_in": "r²SCAN", "starting_structure": "a calculated one from the Materials Project"}, "ground_state": {"method": "r²SCAN", "program": "dft", "energy_above_hull_meV_per_atom": 36, "magnetic_order": "antiferromagnetic"}, "notes_on_the_results": {"notes": ["In the calculated order, spins are parallel out to 3.42 Å, and opposed in all of the Ti–Ti pairs at 3.85 Å and in none at 4.65 Å. The real crystal's pattern can be another.", "Spin–orbit coupling is added to the collinear state by second variation. In r²SCAN the spin moments within atomic spheres are Ti ±0.79 μB.", "The spins lie in the plane at right angles to c. Along c they cost 0.0120 meV per magnetic atom more, so K = −0.040 MJ/m³, to within about 0.003 from the k-points and how they are summed.", "In meV per magnetic atom, the energy along a less that along c is made of −0.0050 from spin–orbit coupling in second variation with smearing, +0.0017 from removing the smearing and −0.0087 from the dipolar fields between the atoms (without a sample's shape). Half the change in each element's spin–orbit energy is Ti −0.0018, Pd −0.0124, As +0.0105. That splits what two elements cause together equally between them, and would add up to the first part if second order were exact.", "Orbital moments are means over a site's atoms, projected on orthogonalised (Löwdin) atomic orbitals, in second variation, and positive where parallel to the atom's spin.", "The elements' parts nearly cancel, so second variation may be far off a self-consistent result.", "The dipolar part is summed over the spin density of the run without spin–orbit coupling. It leaves out each atom's field on itself, taking an atom to be all the points that lie nearest to it. With touching spheres as the atoms, it would be −0.0089 meV per magnetic atom, in place of −0.0087.", "In its projected form, r²SCAN sees the spin density only along the direction that is being tested, so a tilt of the spins away from that direction has no exchange field. Symmetry lets the spins cant when they lie along some of these directions. The projected form leaves out the energy of that canting, which can exceed the whole anisotropy, and reverse its sign.", "The finest k-mesh has 1,440 points. The directions' energies are summed on it by tetrahedra, which have no smearing but converge more slowly with the k-mesh. The density, the spin and orbital moments and the elements' shares have a Gaussian smearing of 0.1 eV. The PAW data and the cutoff, of 429 eV, are the defaults of the DFT code.", "The remaining notes are on the crystal's structure and ground state.", "The ground state's bands, in r²SCAN, touch or overlap only slightly, and that functional can close a real gap."]}, "run_times": {"this_property": ["r²SCAN single point (18 atoms, 180 k-points, spin-polarised): 27 s on 8 vCPUs (Intel Xeon).", "NumPy and SciPy, dipolar sum over the spin density: 8 s on 8 vCPUs (Intel Xeon).", "r²SCAN single point with force-theorem magnetic anisotropy, continued from the converged state (18 atoms, 180 k-points, 1,440-point k-mesh for the non-self-consistent bands, spin-polarised): 4.6 min on 8 vCPUs (Intel Xeon).", "Together these used 42 vCPU-minutes."]}}